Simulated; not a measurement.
{"formula": "ThAl3", "space_group": "P6_3/mmc", "property": "orbital make-up of the electronic states", "method": {"name": "r²SCAN, with Löwdin's projections of the states", "program": "our DFT code", "known_error": "In our tests on 61 crystals, our DFT code and VASP agreed within 0.05 eV on a centre and 1 point on a share nine times in ten, but another choice of orbitals often changes a share by 10 to 60% of itself, and typically moves a centre by 0.1 eV, or by 0.3 for an early metal's d and 0.7 for a metal's p."}, "notes": ["Our DFT code projects the states on free atoms' orbitals, made orthogonal by Löwdin's method, and our own script averages over energy, so counts and shares are approximate.", "A shell's centre is the mean energy of the middle 80% of its filled states, over all its element's atoms, and its marks are the means around their 10% and 90% points. Its count includes its share of the bonds, so a formally empty shell has one too.", "Energies are from the Fermi level, and states are counted down to −12 eV, or −17 for Th 6d and Al 3p. A shell may have gaps between its marks, so its centre is a mean and needn't be a level. Weight in a distant band can pull a mark far out, and the centre too.", "Densities of states are of both spins, and are converged to about 5%, except beside narrow peaks and in dips. Those at the Fermi level are averaged over about 0.1 eV, so beside a steep edge they take in its tail.", "The rest of the states lies in shells that aren't named, such as most elements' outer s, or in no orbital, as between the atoms. Most metals' empty p shells aren't projected on, so their neighbours' counts and shares take in part of that weight.", "The d shell of Th is wide enough to take in part of the neighbours' states, so its weight in the filled states and at the Fermi level can be too high.", "The f shell of Th is empty in the free atom, so its count is mixed in from other states, and its weight in the filled states and at the Fermi level depends much on the projection.", "These states are calculated without spin–orbit coupling, which would split Th 5f and Th 6d."], "caution": "The crystal's structure or ground state is in some doubt; see the notes after the results.", "structure": {"cell": {"a": 6.539, "c": 4.585}, "sites": [["Th", "2c", "1/3", "2/3", 0.25], ["Al", "6h", 0.8608, 0.7216, 0.25]], "relaxed_in": "r²SCAN", "starting_structure": "a calculated one from the Materials Project"}, "values": {"filled_shells": {"Th 6d": {"electrons_per_atom": 3.2, "centre_eV": -2.53, "lower_mark_eV": -5.4, "upper_mark_eV": -0.8}, "Th 5f": {"electrons_per_atom": 0.4, "centre_eV": -1.32, "lower_mark_eV": -3.9, "upper_mark_eV": -0.1}, "Al 3p": {"electrons_per_atom": 2.0, "centre_eV": -3.3, "lower_mark_eV": -7.4, "upper_mark_eV": -1.0}}, "states_at_the_fermi_level_per_eV_per_atom": 0.55, "mean_states_per_eV_per_atom_in_ranges_from_the_fermi_level": {"−1.5 to 0 eV": 0.4, "−0.3 to 0 eV": 0.36, "0 to 0.3 eV": 0.6, "0 to 1.5 eV": 0.75}, "shares_at_the_fermi_level_percent": {"Al 3p": 35, "Th 5f": 27, "Th 6d": 25, "the rest": 13}, "states_at_the_fermi_level_per_eV_per_atom_of_its_element": {"Th 6d": 0.55, "Th 5f": 0.59, "Al 3p": 0.26}}, "ground_state": {"method": "r²SCAN", "program": "our DFT code", "energy_above_hull_meV_per_atom": 0, "magnetic_order": "none"}, "notes_on_the_results": {"notes": ["Within 1.5 eV of the Fermi level the density of states, per eV and atom and averaged over about 0.1 eV, is highest (1.11) at the upper end of that range. Within 1.5 eV of the Fermi level it is lowest (0.18) at −0.40 eV.", "The remaining notes are on the crystal's structure and ground state.", "Learned potentials relaxed some other structures of this formula and put them higher, and DFT didn't calculate them, so one may still be lower."]}, "run_times": {"this_property": ["Our DFT code, r²SCAN single point with density of states (8 atoms, 392 k-points, 2,016-point k-mesh for the density of states): 24 s on 4 vCPUs (AMD EPYC)."]}}